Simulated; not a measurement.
{"formula": "C8H10O8", "space_group": "P2_1/c", "property": "effective masses", "method": {"name": "r²SCAN+rVV10 without spin–orbit coupling or phonons, as the bare bands' conductivity masses, averaged over each edge's carriers at 300 K", "program": "The DFT code and BoltzTraP2 26.3.1"}, "notes": ["A carrier's mass is the harmonic mean over directions.", "The distance to the next band is the least at one k-point, among the states within 0.1 eV of the edge.", "Values are capped at 50 mₑ. A heavier mass is only rough, and the interpolation's noise can make it far too light.", "Coordinates of k are in the reciprocal axes of the conventional cell.", "The remaining notes are on the crystal's structure and ground state.", "In a crystal of molecules, the gap in r²SCAN+rVV10 was typically 35 to 45% narrower than by G₀W₀ in our tests."], "values": {"electron_mass_mₑ": 4.3, "electron_masses_by_direction_mₑ": {"at 7° from a": 1.6, "at 7° from the normal to the ab plane": 19, "along b": 44}, "electron_density_of_states_mass_mₑ": 6.6, "effective_density_of_conduction_states_at_300_K_per_cm3": 4.3e+20, "conduction_bottom_at": "Γ", "distance_to_the_next_conduction_band_eV": 0.0, "hole_mass_mₑ": 12, "hole_masses_by_direction_mₑ": {"along c": 4.3, "normal to the bc plane": "over 50", "along b": "over 50"}, "hole_density_of_states_mass_mₑ": 17, "effective_density_of_valence_states_at_300_K_per_cm3": 1.7e+21, "valence_top_at": "near k = (0.13, 0.08, −0.46)", "distance_to_the_next_valence_band_eV": 0.0}, "structure": {"cell": {"a": 5.125, "b": 17.166, "c": 5.217, "beta": 105.05}, "sites": [["C", "4e", -0.0019, 0.0773, 0.4128], ["C", "4e", 0.148, 0.5558, 0.9033], ["C", "4e", 0.1439, 0.0213, 0.3179], ["C", "4e", 0.3057, 0.6148, 0.8042], ["H", "4e", 0.1079, 0.683, 0.08], ["H", "4e", 0.2575, 0.0371, 0.1773], ["H", "4e", 0.2082, 0.1892, 0.1313], ["H", "4e", 0.4351, 0.2435, 0.0771], ["H", "4e", 0.5399, 0.636, 0.5778], ["O", "4e", 0.0021, 0.1514, 0.3275], ["O", "4e", 0.3087, 0.6841, 0.8765], ["O", "4e", 0.3133, 0.2005, 0.0041], ["O", "4e", 0.4398, 0.5899, 0.6406]], "relaxed_in": "r²SCAN+rVV10", "starting_structure": "a measured one from the Crystallography Open Database"}, "ground_state": {"method": "r²SCAN+rVV10", "program": "dft", "energy_above_hull_meV_per_atom": 106, "magnetic_order": "none"}, "notes_on_the_results": {"notes": ["Holes, whose edge lies at a point near k = (0.13, 0.08, −0.46): 4.34 mₑ along c, 98 normal to the bc plane and 110 along b, with a harmonic mean of 12.0. Their density-of-states mass, with all bands and valleys, is 16.7 mₑ. At the edge's own wavevector, the next band lies 0.01 eV lower. Among the states within 0.1 eV of the edge, that vertical distance falls to zero.", "The remaining notes are on the crystal's structure and ground state.", "Its volume ends 9% smaller than in the measured structure from which it began. The calculation leaves out thermal and zero-point expansion."], "on_the_method": {"known_error": "We have no test on crystals of molecules or on bands as narrow as its electrons' and holes', whose masses depend strongly on the functional, and whose real carriers often hop as small polarons."}}, "run_times": {"this_property": ["r²SCAN+rVV10 single point with band energies, 5 runs (52 atoms, 24 k-points): from 8 s (bands at 1 k-point) to 60 s (bands at 320 k-points) on 16 vCPUs (Intel Xeon), summing to 3.1 min.", "BoltzTraP2, band interpolation and Boltzmann transport (52 atoms, 4 bands, 218 irreducible k-points): 3 s on 4 vCPUs (Intel Xeon).", "Together these used 50 vCPU-minutes."]}}